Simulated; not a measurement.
{"formula": "FrNaFe2Cl8", "space_group": "C2/m", "property": "magnetic ground state among collinear orders", "method": {"name": "r²SCAN+U+rVV10 (U = 2.5 eV on Fe)", "program": "dft", "known_error": "On oxides and halides with a U in our tests, it told rightly whether a magnet has a net moment or is an antiferromagnet in 158 of 184, missed measured ordered moments by 0.3 μB on average, and gave an order to 10 of 11 that really have none."}, "notes": ["The moments are spins alone, and a site's is that within a sphere whose radius is about 0.4 of its atom's shortest bond.", "A label such as Cl1 counts that element's sites, in the structure's order.", "The values with spin–orbit coupling rest on a further run, with no atom moved and the spins started along c. All the others leave it out.", "Nearly all the compounds of Fr from which the hull is built are copies of like elements' compounds, so a missing competing phase is likelier than usual.", "In our tests on five chlorides and bromides, the gap in r²SCAN with a U was up to 1.5 eV too narrow."], "caution": "Some of these results are doubtful; see the notes after them.", "values": {"magnetic_order": "antiferromagnetic", "kind_of_order_is_decided_in_this_method": true, "net_moment_μB_per_formula_unit": 0.0, "site_moments_μB": {"Fe": [3.9, -3.9], "Cl1": [0.15, -0.15], "Cl2": [0.15, -0.15], "Cl3": [0.14, -0.14]}, "with_spin_orbit": {"sizes_of_spin_moments_μB": {"Fe": 3.9, "Cl": 0.14}}, "without_it_on_the_same_k_points": {"sizes_of_spin_moments_μB": {"Fe": 3.9, "Cl": 0.14}}, "list_of_orders": [{"order": "the ground state's order (spins opposed in all of the Fe–Fe pairs at 4.80 Å, none at 5.63 Å and half at 5.90 Å)", "energy_meV_per_magnetic_atom": -2.0}, {"order": "spins opposed in all of the Fe–Fe pairs at 4.80 Å, all at 5.63 Å and half at 5.90 Å", "energy_meV_per_magnetic_atom": -1.5}, {"order": "spins opposed in none of the Fe–Fe pairs at 4.80 Å, none at 5.63 Å and half at 5.90 Å", "energy_meV_per_magnetic_atom": -1.3}, {"order": "spins opposed in all of the Fe–Fe pairs at 4.80 Å, none at 5.63 Å and none at 5.90 Å", "energy_meV_per_magnetic_atom": -1.0}, {"order": "parallel spins", "energy_meV_per_magnetic_atom": 0}]}, "structure": {"cell": {"a": 10.355, "b": 7.359, "c": 9.832, "beta": 104.1}, "sites": [["Fr", "2a", 0, 0, 0], ["Na", "2c", 0, 0, 0.5], ["Fe", "4i", 0.4143, 0, 0.7056], ["Cl", "4i", 0.2638, 0, 0.5052], ["Cl", "4i", 0.3322, 0, 0.8928], ["Cl", "8j", 0.045, 0.2587, 0.7142]], "relaxed_in": "r²SCAN+U+rVV10 (U = 2.5 eV on Fe)", "starting_structure": "a guess, made by putting other elements into another crystal's structure, with its cell estimated from like compounds, by learned potentials and a fit to DFT's volumes"}, "ground_state": {"method": "r²SCAN+U+rVV10", "program": "dft", "energy_above_hull_meV_per_atom": 27}, "notes_on_the_results": {"notes": ["By their coarse meshes of k-points, the list's energies can be several meV off.", "Spins are opposed in all of the Fe–Fe pairs at 4.80 Å and in none at 5.63 Å. The spins form (1 1 −1) layers 2.2 to 3.1 Å apart, two up and two down.", "This is the lowest state found from 18 collinear starts. The list's distances and energies, per Fe, are from rougher runs with fewer k-points, on the structure relaxed from parallel spins. With the full k-points, and relaxed only where that promised a gain, this state lies 2.0 meV per Fe below parallel spins. Relaxing this order promised next to no gain, so its structure is the one to which the parallel start relaxed. The list leaves out further states, from −0.8 up."]}}